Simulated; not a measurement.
{"formula": "YZr4N4", "space_group": "I4/m", "property": "Bader charges", "method": {"name": "r²SCAN, with Bader's analysis of the density", "program": "our DFT code", "known_error": "In our tests on over 100 crystals, our DFT code's and VASP's mean charges of an element differed by 0.01 e in the median, and by about 0.3 e at most, in perchlorates, where our DFT code's match a calculation with all the electrons."}, "notes": ["A Bader charge is not an oxidation state: in a salt it's usually smaller, and in an alloy it also counts how the atoms share the space.", "Our own script averages the atoms' charges, and gives any maximum of the density on a bond between two like atoms of a non-metal or metalloid to those atoms.", "Electrons between the atoms, as in an electride, count as an atom's unless the density has a maximum there."], "structure": {"cell": {"a": 7.426, "c": 4.574}, "sites": [["Y", "2a", 0, 0, 0], ["Zr", "8h", 0.1847, 0.3888, 0], ["N", "8h", 0.1014, 0.6922, 0]], "relaxed_in": "r²SCAN", "starting_structure": "a calculated one from the Alexandria database"}, "values": {"mean_charges_e": {"Y": 1.48, "Zr": 1.63, "N": -1.99}, "mean_basin_volumes_Å3": {"Y": 15.2, "Zr": 14.5, "N": 13.2}}, "ground_state": {"method": "r²SCAN", "program": "our DFT code", "energy_above_hull_meV_per_atom": 37, "magnetic_order": "none"}, "run_times": {"this_property": ["Our DFT code, r²SCAN single point with Bader charges (9 atoms, 768 k-points): 17 s on 4 vCPUs (AMD EPYC)."]}}